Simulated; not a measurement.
{"formula": "MgFeSnO4", "space_group": "Imma", "property": "altermagnetism and spin splitting", "method": {"name": "r²SCAN+U (U = 2.5 eV on Fe)", "program": "dft", "known_error": "Its classing of a given order agreed with a second analysis for all 137 antiferromagnets in our tests, so it is as sure as the calculated order and structure."}, "notes": ["The values leave out spin–orbit coupling.", "The remaining notes are on the crystal's structure and ground state.", "In our tests on oxides, the gap in r²SCAN with a U missed measured ones by 0.5 eV on average, and was about as often too wide as too narrow.", "r²SCAN+U can choose the wrong magnetic order, or give one to a crystal that really has none."], "caution": "The crystal's structure or ground state is in some doubt; see the notes after the results.", "values": {"is_altermagnet": false, "largest_spin_moment_within_a_sphere_μB": 3.48, "best_other_order_less_best_altermagnet_meV_per_magnetic_atom": -3.0}, "structure": {"cell": {"a": 6.016, "b": 6.254, "c": 8.827}, "sites": [["Mg", "4e", 0, 0.25, 0.6385], ["Fe", "4c", 0.25, 0.25, 0.25], ["Sn", "4a", 0, 0, 0], ["O", "8h", 0, 0.011, 0.2311], ["O", "8i", 0.2334, 0.25, 0.9997]], "relaxed_in": "r²SCAN+U (U = 2.5 eV on Fe)", "starting_structure": "a calculated one from the Alexandria database"}, "ground_state": {"method": "r²SCAN+U", "program": "dft", "energy_above_hull_meV_per_atom": 20, "magnetic_order": "antiferromagnetic"}, "notes_on_the_results": {"notes": ["In the calculated order, spins are opposed in all of the Fe–Fe pairs at 3.01 Å. The real crystal's pattern can be another.", "It isn't an altermagnet, since a translation takes one spin's atoms to the other's, which makes the two spins' bands the same at every k-point. Of the orders that were searched, the best altermagnet lies 3 meV per Fe higher. That compares the best order of each sort on the structure and k-points of the search's rougher runs, and so leaves out what each gains by relaxing.", "The remaining notes are on the crystal's structure and ground state.", "The lowest calculated mixture of competing phases rests on the fitted energy of Fe, with which that metal's compounds are usually off by 0.1 eV for each of its atoms, and seldom by over 0.3. Alloys and other metal-rich compounds of Fe are left out in r²SCAN+U, and one of them might lower the mixture."]}}